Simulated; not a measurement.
{"formula": "CuCrZrS4", "space_group": "Cm", "property": "electric field gradients and quadrupole couplings", "method": {"name": "r²SCAN", "program": "dft", "known_error": "In our tests on 74 crystals, none a known magnet or with a U, 83 quadrupole couplings lay typically 10% from the measured ones, but small ones can be far off, and in four salts with nearly degenerate d orbitals Fe's Mössbauer splittings were mostly 1.6 to 3 times too large."}, "notes": ["The gradients are for atoms at rest. Vzz is the tensor's principal value of largest size. A coupling is the size of eQVzz/h, for the isotope's tabulated quadrupole moment Q (Stone, IAEA, INDC(NDS)-0833, 2021). A site's number counts its element's sites in the structure's order.", "The gradients are those of the magnetic state, whose order, uneven filling of the orbitals or slight distortion can give a site a gradient or an asymmetry that the structure's symmetry forbids. Where it makes a site's atoms differ, the largest is given. An NQR line leaves out the hyperfine field of that order, which would split it.", "The remaining notes are on the crystal's structure and ground state.", "r²SCAN can choose the wrong magnetic order, or give one to a crystal that really has none."], "caution": "Some of these results are doubtful; see the notes after them.", "structure": {"cell": {"a": 16.245, "b": 3.599, "c": 6.189, "beta": 130.21}, "sites": [["Cu", "2a", 0, 0, 0], ["Cr", "2a", 0.2179, 0, 0.3703], ["Zr", "2a", 0.712, 0, 0.8662], ["S", "2a", 0.0973, 0, 0.4848], ["S", "2a", 0.3265, 0, 0.2308], ["S", "2a", 0.5959, 0, 0.0099], ["S", "2a", 0.8229, 0, 0.698]], "relaxed_in": "r²SCAN", "starting_structure": "a calculated one from the Materials Project"}, "values": {"sites": {"Cu": {"Vzz_1e21_V_per_m2": -3.13, "asymmetry": 0.07, "Vzz_axis": "towards a neighbouring S", "isotope": "63Cu", "quadrupole_coupling_size_MHz": 16.7, "highest_NQR_line_MHz": 8.34}, "Cr": {"Vzz_1e21_V_per_m2": -2.07, "asymmetry": 0.3, "isotope": "53Cr", "quadrupole_coupling_size_MHz": 7.5, "highest_NQR_line_MHz": 3.81}, "Zr": {"Vzz_1e21_V_per_m2": 3.38, "asymmetry": 0.67, "isotope": "91Zr", "quadrupole_coupling_size_MHz": 14.4, "highest_NQR_line_MHz": 4.02}, "S1": {"Vzz_1e21_V_per_m2": 4.53, "asymmetry": 0.77, "isotope": "33S", "quadrupole_coupling_size_MHz": 7.6, "highest_NQR_line_MHz": 4.16}, "S2": {"Vzz_1e21_V_per_m2": 5.02, "asymmetry": 0.37, "isotope": "33S", "quadrupole_coupling_size_MHz": 8.43, "highest_NQR_line_MHz": 4.31}, "S3": {"Vzz_1e21_V_per_m2": 4.53, "asymmetry": 0.87, "isotope": "33S", "quadrupole_coupling_size_MHz": 7.59, "highest_NQR_line_MHz": 4.25}, "S4": {"Vzz_1e21_V_per_m2": -4.46, "asymmetry": 0.03, "isotope": "33S", "quadrupole_coupling_size_MHz": 7.48, "highest_NQR_line_MHz": 3.74}}}, "ground_state": {"method": "r²SCAN", "program": "dft", "energy_above_hull_meV_per_atom": 52, "magnetic_order": "antiferromagnetic"}, "notes_on_the_results": {"notes": ["By Löwdin's projections, Cu's d orbitals hold 9.76 electrons, and dxy + dx²−y² − (dxz + dyz)/2 − dz² is +0.06, with z along the axis of Vzz. These counts move charge from anions to cations, so they compare only between sites with like neighbours, and to about 0.03 electron. A positive imbalance makes Vzz more positive, but uneven p orbitals, which aren't counted, often outweigh it.", "Where the asymmetry is near 1, Vzz's sign and axis say little.", "The remaining notes are on the crystal's structure and ground state.", "The crystal's relaxation moved far from the starting structure.", "The crystal lies 52 meV per atom above another structure of this formula, one from the Materials Project in space group Imma.", "Without a U, the gap in r²SCAN of a compound with moments on an open d shell can be several times too narrow."]}, "run_times": {"this_property": ["r²SCAN single point with electric field gradients (14 atoms, 144 k-points, spin-polarised): 29 s on 16 vCPUs (Intel Xeon).", "r²SCAN single point (14 atoms, 144 k-points, spin-polarised): 32 s on 16 vCPUs (Intel Xeon).", "Together these used 16 vCPU-minutes."]}}